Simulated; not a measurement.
{"formula": "Ga2SiSe", "space_group": "I-42d", "property": "surface energy and band edges", "of": {"face": "(1 1 0)", "termination": "Ga, with SiSe at 0.11 Å beneath it as cut"}, "method": {"name": "r²SCAN on a slab, with HSE06 for the band edges that are marked so", "program": "dft", "known_error": "In our tests on ten faces, ionisation energies were on average 0.4 eV off in HSE06 and 0.8 in r²SCAN, and up to 1.1 and 1.7 too low (MgO), and seven faces' affinities 0.3 and 0.4 eV off on average, and up to 0.9 and 1.2; the surface energy is untested."}, "notes": ["The band edges are the crystal's own, and leave out the face's states in the gap.", "The cut breaks 4.3 Ga–Se (2.56 Å) and 4.3 Ga–Si (2.38 Å) bonds per nm², for the two new faces together.", "The slab is bare and stoichiometric. A learned potential (PET-OMat) chose its cut and starting positions, from which r²SCAN relaxed it, with its middle held. A reconstruction may have been missed.", "The remaining notes are on the crystal's structure and ground state.", "The gap in r²SCAN is typically 20 to 30% too narrow, by our tests."], "values": {"surface_energy_J_per_m2": 0.72, "ionisation_energy_eV": 5.22, "electron_affinity_eV": 3.84, "ionisation_energy_hse06_eV": 5.41, "electron_affinity_hse06_eV": 3.65, "gap_at_face_eV": 1.14, "empty_surface_states_below_conduction_bottom_eV": 0.25, "tensile_surface_stress_averaged_over_directions_N_per_m": 0.6, "outer_atoms_move_out_from_slab_middle_A": {"Ga": -0.53}}, "structure": {"cell": {"a": 5.679, "c": 11.481}, "sites": [["Ga", "8d", 0.2233, 0.25, 0.125], ["Si", "4a", 0, 0, 0], ["Se", "4b", 0, 0, 0.5]], "relaxed_in": "r²SCAN", "starting_structure": "a calculated one from the Alexandria database", "slab": {"atoms": 40, "thickness_A": 20.1, "surface_cell": {"a": 7.01, "b": 7.01, "gamma": 110.0}}}, "ground_state": {"method": "r²SCAN", "program": "dft", "energy_above_hull_meV_per_atom": 37, "magnetic_order": "none"}, "run_times": {"this_property": ["The learned potential PET-OMat, first guess at the structure, which DFT may not use (8 atoms): 8 s on 4 vCPUs (Intel Xeon).", "The learned potential PET-OMat, screening and relaxations of candidate slabs, 3 runs (at most 128 atoms): from 78 s (1 face) to 4.7 min (13 faces) on 16 vCPUs (AMD EPYC), summing to 7.4 min.", "r²SCAN relaxation in a fixed cell (24 atoms, 9 k-points, cell with vacuum, 6 steps): 54 s on 4 vCPUs (Intel Xeon 6975P-C).", "r²SCAN single point, 3 runs: from 8 s (8 atoms, 54 k-points) to 87 s (8 atoms, 1,040 k-points) on 4 vCPUs (AMD EPYC), summing to 2.2 min.", "r²SCAN relaxation in a fixed cell, 5 runs (cell with vacuum): from 16 s (24 atoms, 9 k-points, 6 steps) to 53 s (64 atoms, 6 k-points, 5 steps) on 16 vCPUs (AMD EPYC), summing to 2.8 min.", "r²SCAN single point, 9 runs: from 17 s (40 atoms, 9 k-points, cell with vacuum) to 2.7 min (64 atoms, 50 k-points, cell with vacuum) on 16 vCPUs (AMD EPYC), summing to 7.8 min.", "r²SCAN single point, 8 runs: from 10 s (8 atoms, 60 k-points) to 38 s (24 atoms, 16 k-points, cell with vacuum) on 4 vCPUs (AMD EPYC), summing to 2.8 min.", "r²SCAN single point with band energies, 3 runs (cell with vacuum): from 45 s (32 atoms, 16 k-points, bands at 28 k-points) to 1.8 min (64 atoms, 8 k-points, bands at 18 k-points) on 16 vCPUs (AMD EPYC), summing to 3.3 min.", "r²SCAN single point with band energies (8 atoms, 75 k-points, bands at 1 k-point): 7 s on 4 vCPUs (AMD EPYC).", "HSE06 single point with band energies (8 atoms, 75 k-points, bands at 2 k-points): 19 s on 16 vCPUs (AMD EPYC).", "HSE06 single point, 3 runs (cell with vacuum): from 29 s (24 atoms, 4 k-points) to 93 s (48 atoms, 3 k-points) on 16 vCPUs (AMD EPYC), summing to 2.8 min.", "Together these used 6.9 vCPU-hours.", "These runs were for 5 cuts of its faces together."]}}